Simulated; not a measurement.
{"formula": "Ni7ZnP2", "space_group": "I4/mmm", "property": "plasma frequency and Fermi velocity", "method": {"name": "r²SCAN", "program": "The DFT code and BoltzTraP2 26.3.1", "known_error": "In our tests on 28 metals, its plasma frequencies missed the measured ones by 13% in the median and were mostly too high, most of all in the magnets Fe and FeSn, at 1.7 and 2.6 times the measured."}, "notes": ["BoltzTraP2 interpolated the bands from 180 irreducible k-points. The sums over the Fermi surface are at 300 K, without spin–orbit coupling. The plasma frequency is Drude's, unscreened. All electrons are taken to have one mean free path λ, which isn't calculated. Correlations that make electrons heavier are left out."], "values": {"plasma_frequency_eV": 4.08, "rms_fermi_velocity_1e5_m_per_s": 3.88, "resistivity_times_mean_free_path_1e-16_ohm_m2": 12.8, "lowest_plasma_frequency_eV": 3.9, "highest_plasma_frequency_eV": 4.42, "resistivity_times_mean_free_path_along_best_axis_1e-16_ohm_m2": 11.1, "resistivity_times_mean_free_path_along_worst_axis_1e-16_ohm_m2": 13.8}, "structure": {"cell": {"a": 3.606, "c": 17.512}, "sites": [["Ni", "2a", 0, 0, 0], ["Ni", "4d", 0, 0.5, 0.25], ["Ni", "8g", 0, 0.5, 0.101], ["Zn", "2b", 0, 0, 0.5], ["P", "4e", 0, 0, 0.1714]], "relaxed_in": "r²SCAN", "starting_structure": "a calculated one from the Alexandria database"}, "ground_state": {"method": "r²SCAN", "program": "dft", "energy_above_hull_meV_per_atom": 21, "magnetic_order": "none"}, "notes_on_the_results": {"notes": ["The plasma frequency is 3.90 eV in the ab plane and 4.42 along c, with a root mean square of 4.08. On their own k-mesh, these sums have 0.48 states per eV and atom at the Fermi level.", "The resistivity times λ is 13.8 × 10⁻¹⁶ Ω m² in the ab plane and 11.1 along c, with a harmonic mean of 12.8."]}, "run_times": {"this_property": ["r²SCAN single point with band energies (10 atoms, 512 k-points, bands at 72 k-points): 18 s on 4 vCPUs (AMD EPYC).", "r²SCAN single point with band energies, 2 runs (10 atoms, 512 k-points): 8 s (bands at 180 k-points) and 15 s (bands at 320 k-points) on 16 vCPUs (AMD EPYC).", "BoltzTraP2, band interpolation and Boltzmann transport, 2 runs (10 atoms, 8 bands): 5 s (72 irreducible k-points) and 5 s (180 irreducible k-points) on 4 vCPUs (AMD EPYC).", "Together these used 8.0 vCPU-minutes."]}}